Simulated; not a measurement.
{"defect": "In in place of Al", "place": "5.2 Å into the amorphous Al₂O₃ from interface 1, amorphous InGa₃Zn₂O₈ under amorphous Al₂O₃", "stack": "amorphous Al₂O₃ on amorphous InGa₃Zn₂O₈", "series": ["In on the Al site of amorphous Al₂O₃ in a stack of amorphous Al₂O₃ on amorphous InGa₃Zn₂O₈, by its depth at interface 1, amorphous InGa₃Zn₂O₈ under amorphous Al₂O₃"], "model": "The clean cell has 270 atoms and is 11.0 × 11.0 Å in the plane. It repeats 14 Å of amorphous InGa₃Zn₂O₈ and 11 Å of amorphous Al₂O₃, with no vacuum. The periodic stack has 14 Å of amorphous InGa₃Zn₂O₈ and 11 Å of amorphous Al₂O₃, with two abrupt interfaces and no hydrogen. Both glasses were melted and quenched together, with walls to keep their cations from mixing, on the learned potential NEP89, and then annealed on the learned potential PET-MAD, while a restraint kept the layers from polarising along the normal. This one was chosen from 8 that r²SCAN relaxed, by their energies, gaps, built-in fields and odd coordinations. It was quenched as InGaZnO₄, and Ga then replaced half of the In, evenly in depth and on the sites with fewer neighbours. r²SCAN aged it by keeping whichever of 1022 local disturbances lowered it, and relaxed its atoms and its period at a fixed area. The glass rearranged on that replacement, with atoms moving by up to 2.2 Å, so a site may have other neighbours than in the InGaZnO₄ stack. It is one model of many possible local structures.", "method": "Plane-wave PAW DFT in our DFT code, with waves that fade out about a cutoff of 510 eV and end at 561, the one k-point (¼, ¼, ¼) and 0.01 eV of Gaussian smearing. The meta-GGA r²SCAN and the screened hybrid HSE06 each relaxed all the atoms, at a fixed lattice. The learned potential PET-MAD, which knows no charge, relaxed 44 starts near this site and proposed 6 forms. Rough neutral single points, and then the relaxed states' orbitals, suggested which charges could be stable with the Fermi level between about 0.1 and 4.5 eV on HSE06's scale below. No charge past ±4 was tried, nor past ±2 in a cell that differs from the clean one only by an O atom or an added H. r²SCAN relaxed the likeliest forms, and some that were built by rule, with the charge +2, +1, 0 or −1. In each charge that it held, it also relaxed any new form among the lowest two that another learned potential found from those forms and 32 or more distortions. That search had two rounds, whose starts and forms are counted together, repeats included. The second had more and other distortions, and handed up to twice as many forms to r²SCAN. HSE06 relaxed the lowest of them and further starts, with the charge +1, 0 or −1. Each charge's lowest state was then solved again, in every functional, with a free spin and a search for lower electronic states. A charge counts only if it stays at the defect. Its periodic images are removed by this study's own solution of Komsa and Pasquarello's model, with a Gaussian charge and a fitted dipole between layers of calculated permittivity, lined up at the far atoms. As a check, HSE06 relaxed each state again in a cell of twice the area, without that search. A layer's band edges are calculated apart, in the same functional on a k-mesh, and lined up by the potential at its inner atoms. They are the bulk material's, and lack a thin layer's confinement, though a monolayer's are those of the lone sheet. A crystal's have r²SCAN's shift from spin–orbit coupling, which nothing else has, and a glass's lie in the tails of its bands. No energy has vibrations or temperature.", "known_errors": "Against 10 measured levels of dangling bonds at Si and SiC under SiO₂, HSE06 was 0.58 eV off on average (28% of the gap). That failed our check, as it did no better between like cases than predicting no change. On Si its +1/0 levels were on average 0.31 eV too low (28%), and its 0/−1 levels 0.13 eV too high (12%). On SiC those of a C adatom over a second-layer C, which may not be the measured centre, were 2.01 eV too high (62%). Against 46 measured levels of main-group defects in bulk crystals, placed in the middle of such stacks' channels, HSE06 gave a value for 43, and was 0.13 eV off on average (7% of the gap). That missed our marks, but beat predicting no change between like cases. Against 24 measured levels of transition metals placed likewise, HSE06 was 0.18 eV off on average (13% of the gap). That passed our check. Against 9 measured levels in insulators, which are less surely assigned, HSE06 gave a value for 7, and was 0.54 eV off on average (8% of the insulator's calculated gap), mostly too low. That missed our marks, but beat predicting no change between like cases. Against 36 measured valence offsets at insulators, HSE06 was 0.73 eV off on average (36% of their size), mostly too low. That missed our marks, but beat predicting no change between like cases. HSE06's isotropic hyperfine couplings were a median of 22% from 9 measured ones. That missed our marks, but beat predicting no change between like cases. A 4×4 k-mesh moved r²SCAN's formation energies of seven defects by up to 0.03 eV (about 1%) in a stack on Si that is 12 Å wide, and a Si vacancy's by 0.18 eV (about 5%) in one of 11 Å. The search for forms had one round unless the method says two, and it can miss a lower one, above all in a glass. After one round, a harder search put some charge over 0.1 eV lower in r²SCAN in 18 of 70 random defects, by 0.55 eV on average (19% of those formation energies) and up to 1.3. After two, a third round did so in 8 of 50 others, by 0.47 eV on average (23% of those formation energies) and up to 1.0. A state with fewer than two unpaired electrons had our DFT code's light search for lower electronic states, and its standard one lowered none of 180 such states. In 139 defects, VASP's r²SCAN levels on the same structures differed by 0.02 eV on average (0.8% of the first layer's HSE06 gap).", "notes": ["r²SCAN has charge +1 lowest in part or all of the gap, and no HSE06 run of it stayed at the defect. So the other functionals' lowest held charges may not be the stable ones.", "None of the other charges that were tried gave HSE06 a deep level in that range. This cell can't show a shallow level.", "The defect may have further levels in its own layer's wider gap, since a charge whose orbital lies in the bands of amorphous InGa₃Zn₂O₈ can't be kept on it here.", "In HSE06 the valence band of amorphous Al₂O₃ reaches into the gap of amorphous InGa₃Zn₂O₈, to 0.35 eV, so a level or a Fermi level under that lies in that band."], "conventions": "Edges, levels and orbitals count from each functional's own valence edge of amorphous InGa₃Zn₂O₈, where that layer comes nearest to the defect. A formation energy has the Fermi level there, and exchanges atoms with tetragonal In and fcc Al. A solid element has its r²SCAN structure, a dense k-mesh, and no spin unless it's Cr, Mn, Fe, Co or Ni. A hybrid's energy for a metal is a doubtful zero, as the program often warned there of an unstable state, and its search lowered Co and Ni by 0.1 to 0.3 eV an atom. Atoms keep their numbers in the clean stack. The near atoms' places count from the defect's centre, with z across the layers. Each is at its periodic image nearest that, so a bond may cross the cell's edge. An IAO charge is an atom's charge in our DFT code's intrinsic atomic orbitals.", "the_site_in_the_clean_stack_in_HSE06": {"atoms": [{"atom": "Al156", "bonds_angstrom": ["O 1.789", "O 1.822", "O 1.868", "O 1.959", "O 1.982", "O 2.079"], "iao_charge": 1.29}]}, "band_edges_eV": {"HSE06": {"amorphous InGa₃Zn₂O₈": {"valence": 0.0, "conduction": 2.86}, "amorphous Al₂O₃": {"valence": 0.35, "conduction": 5.79}}, "HISS": {"amorphous InGa₃Zn₂O₈": {"valence": 0.0, "conduction": 3.81}, "amorphous Al₂O₃": {"valence": 0.29, "conduction": 6.8}}, "TASK": {"amorphous InGa₃Zn₂O₈": {"valence": 0.0, "conduction": 2.71}, "amorphous Al₂O₃": {"valence": 0.24, "conduction": 6.36}}, "r²SCAN": {"amorphous InGa₃Zn₂O₈": {"valence": 0.0, "conduction": 1.71}, "amorphous Al₂O₃": {"valence": 0.3, "conduction": 4.67}}}, "lowest held charges as the Fermi level rises through the gap of amorphous InGa₃Zn₂O₈": {"HSE06": ["0"], "HISS": ["0"], "TASK": ["0"], "r²SCAN": ["+1", "0"]}, "charge_transition_levels": [{"charges": "+1/0", "eV": {"r²SCAN": 0.29}, "against amorphous InGa₃Zn₂O₈": {"in the gap": ["r²SCAN"]}}], "charge_states": [{"charge": "+1", "formation_energy_eV": {"r²SCAN": 4.45}, "in_r²SCAN": {"net_spin_moment_mu_B": 1, "atoms": [{"atom": "In271", "bonds_angstrom": {"O212": 2.014, "O228": 2.076, "O239": 2.086, "O79": 2.118, "O196": 2.128, "O210": 2.311}}, {"atom": "O207", "bonds_angstrom": {"Al189": 1.87, "Al142": 1.999, "Al162": 2.086}, "bond_angles_degrees": [99.3, 116.3, 129.6]}, {"atom": "O123", "bonds_angstrom": {"Al175": 1.802, "Al162": 1.822, "Al142": 1.919}, "bond_angles_degrees": [112.7, 115.2, 116.1]}, {"atom": "O82", "bonds_angstrom": {"Al172": 1.894, "Al153": 1.906, "Al176": 2.073, "Al171": 2.178}, "bond_angles_degrees": [88.4, 89.8, 94.9, 96.9, 97.2, 172.1]}, {"atom": "Al149", "bonds_angstrom": {"O105": 1.734, "O204": 1.76, "O134": 1.761, "O130": 1.787}, "bond_angles_degrees": [92.4, 94.3, 114.3, 116.2, 117.5, 117.9]}, {"atom": "Al165", "bonds_angstrom": {"O212": 1.754, "O244": 1.783, "O97": 1.802, "O251": 1.821}, "bond_angles_degrees": [96.0, 103.2, 108.9, 113.3, 115.1, 118.7]}, {"atom": "O222", "bonds_angstrom": {"Al177": 1.694, "Al162": 1.704}, "bond_angles_degrees": [141.3]}], "new_bonds_angstrom": {"O79–In271": 2.12, "O82–Al176": 2.07, "O196–In271": 2.13, "O210–In271": 2.31, "O212–In271": 2.01, "O228–In271": 2.08, "O239–In271": 2.09}, "broken_bonds_angstrom": {"O82–Al149": 2.65, "Al165–O222": 2.65}, "largest_move_of_a_host_atom_angstrom": {"within 5 Å": 0.4, "beyond": 0.24}, "hirshfeld_spins": {"O207": 0.58, "O123": 0.26}, "localised_orbitals": [{"eV": 0.53, "spin": "down", "filling": 0.0, "share_on_the_near_atoms": 0.65, "largest_shares": {"O207": 0.56, "O123": 0.26}}], "included_correction_for_periodic_images_eV": 0.09, "near_atoms_angstrom": {"In271": [-0.01, -0.01, 0.0], "O212": [0.39, -0.39, 1.93], "O239": [1.83, 0.86, -0.46], "O228": [1.01, -1.53, -0.97], "O196": [-0.45, 2.07, 0.09], "O79": [-2.13, -0.12, -0.05], "O210": [-0.47, 0.28, -2.25], "Al154": [-2.15, -0.46, -1.8], "Al189": [1.34, 2.53, -0.2], "Al174": [-2.21, 1.97, -0.17], "Al176": [2.82, -0.58, -0.92], "Al171": [0.39, -1.35, -2.75], "O205": [-1.31, -2.02, -2.09], "Al162": [1.64, 0.78, 2.65], "Al165": [-0.74, -0.95, 3.15], "O207": [1.78, 2.59, 1.62], "Al188": [1.59, -3.16, -0.57], "O244": [-2.28, -0.07, 2.96], "O82": [2.44, -0.62, -2.96], "O222": [0.55, 1.24, 3.88], "O251": [-1.23, -2.69, 2.93], "O123": [3.34, 1.44, 2.64], "O134": [0.07, -0.88, -4.53], "Al175": [4.52, 0.57, 1.59], "O97": [-0.17, -1.13, 4.85], "Al172": [3.03, -2.39, -3.28], "Al153": [4.12, 0.23, -3.24], "Al177": [-0.17, 2.61, 4.56], "Al142": [3.39, 3.35, 2.52], "Al149": [1.57, -0.85, -5.45], "O204": [2.81, -2.03, -5.04], "O105": [2.14, 0.74, -5.84], "O130": [1.52, -1.39, -7.16]}}}, {"charge": "0", "formation_energy_eV": {"HSE06": 4.91, "HISS": 4.88, "r²SCAN": 4.74}, "in_HSE06": {"net_spin_moment_mu_B": 0, "atoms": [{"atom": "In271", "bonds_angstrom": {"O212": 2.009, "O239": 2.069, "O228": 2.086, "O196": 2.104, "O79": 2.124, "O210": 2.318}, "iao_charge": 1.31}, {"atom": "Al165", "bonds_angstrom": {"O212": 1.745, "O244": 1.783, "O97": 1.798, "O251": 1.817}, "bond_angles_degrees": [96.6, 102.9, 107.1, 112.5, 117.4, 119.1], "iao_charge": 1.37, "iao_charge_in_the_clean_stack": 1.35}, {"atom": "O222", "bonds_angstrom": {"Al177": 1.714, "Al162": 1.743, "Al170": 2.246}, "bond_angles_degrees": [89.5, 130.8, 137.6], "iao_charge": -0.92, "iao_charge_in_the_clean_stack": -0.91}], "new_bonds_angstrom": {"O79–In271": 2.12, "Al170–O222": 2.25, "O196–In271": 2.1, "O210–In271": 2.32, "O212–In271": 2.01, "O228–In271": 2.09, "O239–In271": 2.07}, "broken_bonds_angstrom": {"Al165–O222": 2.75}, "largest_move_of_a_host_atom_angstrom": {"within 5 Å": 0.52, "beyond": 0.25}, "included_correction_for_periodic_images_eV": 0.0, "near_atoms_angstrom": {"In271": [0.0, 0.0, 0.0], "O212": [0.38, -0.27, 1.95], "O239": [1.83, 0.84, -0.47], "O228": [1.03, -1.52, -0.99], "O196": [-0.46, 2.05, 0.05], "O79": [-2.12, -0.16, -0.05], "O210": [-0.48, 0.25, -2.25], "Al154": [-2.14, -0.49, -1.79], "Al189": [1.36, 2.52, -0.08], "Al174": [-2.21, 1.94, -0.17], "Al176": [2.85, -0.59, -0.78], "Al171": [0.38, -1.36, -2.76], "O205": [-1.31, -2.05, -2.09], "Al162": [1.74, 0.9, 2.62], "Al165": [-0.73, -0.96, 3.12], "O207": [1.78, 2.54, 1.65], "Al188": [1.59, -3.15, -0.58], "O244": [-2.28, -0.09, 2.95], "O251": [-1.2, -2.69, 2.91], "O222": [0.75, 1.18, 4.02], "O97": [-0.21, -1.1, 4.84], "Al177": [-0.09, 2.59, 4.54], "Al170": [1.55, -0.7, 4.95]}}, "change of HSE06's formation energy in a cell of twice the area, eV": -0.03}], "to_add_to_HSE06's_formation_energies_eV": {"with Al from amorphous Al₂O₃ that is in equilibrium with the element O": -7.49}, "charges_tried_and_not_held": {"HSE06": {"+1": "the charge or a change of bonds went elsewhere in the stack", "−1": "an electron lay in the stack's own empty states, wholly or in part"}, "r²SCAN": {"+2": "a hole lay in the stack's own filled states, wholly or in part", "−1": "an electron lay in the stack's own empty states, wholly or in part"}}, "agreement_of_the_functionals": {"formation_energies_of_one_sign": "1 of 1"}, "run_times": ["r²SCAN relaxation in our DFT code, 13 runs (270 atoms): 85 to 1,326 s each on 16 vCPUs (AMD EPYC, Intel Xeon).", "search of the defect's forms with the learned potential PET-MAD, 2 runs (270 atoms): 206 to 249 s each on 16 vCPUs (AMD EPYC, Intel Xeon).", "r²SCAN single point with a search for lower states in our DFT code, 3 runs (270 atoms): 137 to 358 s each on 16 vCPUs (AMD EPYC, Intel Xeon Platinum 8488C).", "r²SCAN rough single points on the proposed forms in our DFT code, 2 runs (270 atoms): 90 to 124 s each on 16 vCPUs (AMD EPYC, AMD EPYC 9755).", "relaxations with a learned potential, and not DFT, 4 runs (270 atoms): 8 to 15 s each on one shared H100.", "HSE06 relaxation in our DFT code, 2 runs (270 to 540 atoms): 25 to 29 s each on one H200.", "HSE06 single point with a search for lower states in our DFT code (270 atoms): 588 s on 32 vCPUs (AMD EPYC).", "HSE06 relaxation in our DFT code, 2 runs (270 atoms): 462 to 1,210 s each on 32 vCPUs (AMD EPYC, Intel Xeon).", "HSE06 relaxation in our DFT code (270 atoms): 658 s on 16 vCPUs (Intel Xeon 6975P-C).", "HSE06 single point with a search for lower states in our DFT code (270 atoms): 36 s on one H100.", "HISS single point with a search for lower states in our DFT code (270 atoms): 56 s on one H100.", "HISS single point with a search for lower states in our DFT code (270 atoms): 559 s on 32 vCPUs (AMD EPYC).", "TASK single point with a search for lower states in our DFT code (270 atoms): 16 s on one H100.", "TASK single point with a search for lower states in our DFT code (270 atoms): 145 s on 16 vCPUs (AMD EPYC).", "r²SCAN relaxation in our DFT code (270 atoms): 13 s on one H100.", "HSE06 relaxation in our DFT code (540 atoms): 56 s on one H100."]}